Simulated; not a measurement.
{"formula": "C8H5FeNO2S", "space_group": "P2_1/m", "property": "Mössbauer parameters", "of": {"nucleus": "57Fe"}, "method": {"name": "r²SCAN+rVV10", "program": "dft", "known_error": "In our tests its isomer shifts missed 37 measured ones by 0.07 mm/s on average, and its splittings were typically a quarter off, but far more in FeSi, FeP and FeSe and where d orbitals are nearly degenerate."}, "notes": ["The parameters are for atoms at rest. Velocities are for the γ ray of 14.41 keV. The splitting has the sign of eQVzz, for the excited level's tabulated quadrupole moment Q of +160 mb (Stone, IAEA, INDC(NDS)-0833, 2021).", "The isomer shift is against α-iron, at room temperature, from the density at the nucleus by a straight line that is fitted to the measured shifts of 37 sites.", "The remaining notes are on the crystal's structure and ground state.", "In a crystal of molecules, the gap in r²SCAN+rVV10 was typically 35 to 45% narrower than by G₀W₀ in our tests."], "values": {"sites": {"Fe": {"isomer_shift_mm_per_s": 0.0, "quadrupole_splitting_mm_per_s": 1.55, "Vzz_1e21_V_per_m2": 9.12, "asymmetry": 0.37, "Vzz_axis": "at 59° to its shortest bond (to C)"}}}, "structure": {"cell": {"a": 6.196, "b": 8.759, "c": 7.811, "beta": 91.02}, "sites": [["N", "2e", 0.082, 0.25, 0.0551], ["H", "2e", 0.6378, 0.25, 0.1079], ["H", "4f", 0.303, 0.596, 0.4191], ["H", "4f", 0.3419, 0.5012, 0.0937], ["Fe", "2e", 0.9413, 0.25, 0.8368], ["C", "2e", 0.1695, 0.25, 0.1896], ["C", "2e", 0.6443, 0.25, 0.9697], ["C", "4f", 0.1024, 0.1003, 0.7603], ["C", "4f", 0.3188, 0.6692, 0.3088], ["C", "4f", 0.3404, 0.6186, 0.1352], ["O", "4f", 0.2024, -0.0002, 0.712], ["S", "2e", 0.2938, 0.25, 0.3732]], "relaxed_in": "r²SCAN+rVV10", "starting_structure": "a measured one from the Crystallography Open Database"}, "ground_state": {"method": "r²SCAN+rVV10", "program": "dft", "energy_above_hull_meV_per_atom": 332, "magnetic_order": "none"}, "notes_on_the_results": {"notes": ["By Löwdin's projections, Fe's d orbitals hold 6.77 electrons, and dxy + dx²−y² − (dxz + dyz)/2 − dz² is +0.31, with z along the axis of Vzz. These counts move charge from anions to cations, so they compare only between sites with like neighbours, and to about 0.03 electron. A positive imbalance makes Vzz more positive, but uneven p orbitals, which aren't counted, often outweigh it."]}, "run_times": {"this_property": ["r²SCAN+rVV10 single point with electric field gradients (36 atoms, 96 k-points): 17 s on 16 vCPUs (AMD EPYC).", "r²SCAN+rVV10 single point (36 atoms, 96 k-points): 26 s on 16 vCPUs (AMD EPYC).", "Together these used 11 vCPU-minutes."]}}